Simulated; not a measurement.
{"formula": "Y4Zr3O12", "space_group": "P-1", "property": "barrier to an ion's migration", "of": {"ion": "Y", "charge": 3, "mechanism": "vacancy", "path": "the easiest"}, "method": {"name": "r²SCAN in a supercell, on paths from nudged elastic bands in the learned potential PET-MAD", "program": "The DFT code, with UPET 0.3.1 and ASE 3.30 for the paths", "known_error": ""}, "notes": ["The barrier is the least energy, above the lowest form of one isolated vacancy, at which the hops that were found join into an endless path. The energy to make the vacancy, its binding to other defects, and zero-point motion are left out.", "The supercell has 76 atoms and repeats every 9.1 Å, with the crystal's lattice held. The vacancy is made by removing Y³⁺, against a uniform background charge, so no polaron goes with it. A real vacancy may take a lower charge than that.", "The potential's own figures come from structures that the learned potential PET-MAD relaxed and DFT didn't. The potential was trained on r²SCAN, and has no notion of charge.", "An element's sites are numbered in the order in which the structure lists them.", "The search follows a limited number of forms and hops, and can miss a lower path.", "Fixed settings of the search for hops, unless a run says otherwise: BFGS relaxes the defect's forms to 0.015 eV/Å or for 150 steps, whichever comes first. Each hop is first relaxed halfway along, in up to 5 of the roomiest ways past the atoms in between. Only hops that may bear on a barrier, and a few more, get a band, by one of those ways. Another way gets one only if its middle lies below that band's top, so a lower way can be missed. A band starts with 5 to 9 images between its ends, and has springs of 1 eV/Å² and the improved tangent. FIRE moves it to 0.3 eV/Å or for 25 steps, and then, with its top image climbing and looser limits for the others, to 0.04 eV/Å or for 80 steps. A band that passes a resting place is split there. A top image that hasn't settled is then moved on its own, by BFGS. A hop is given up if its ends relax to other places, if over 0.12 eV/Å is left on its top image, or if an atom jumps over 2.2 Å between images. In a larger cell BFGS relaxes each form and saddle to 0.01 eV/Å or for 110 steps, with a saddle kept from moving along its unstable mode, or along its band if none is found. It counts as lost there if its fastest atom's distance to one of its 4 nearest neighbours changes by over 0.3 Å. Any band still running 120 minutes into the search is stopped, and so is any relaxation at 180 minutes.", "Fixed settings of the denser bands in PET-MAD: up to 12 hops that still have no saddle, and may decide the easiest path or the barrier that was asked for, get such bands from two starts, and keep the lower. Those have 7 to 35 images between their ends, whatever number the run has set, and springs of 5 eV/Å². FIRE moves them whole for up to 250 steps, and only then do their top images climb, by BFGS. They are given up 220 minutes into the search, and in this potential the search's other two limits on time are 180 minutes longer than usual.", "Fixed settings of DFT's correction of a hop: it takes up to 10 quasi-Newton steps, which start from the potential's force constants and move no atom over 0.2 Å. They end once the next is predicted to change the energy by under 0.02 eV, or 0.06 after the last that is allowed, and that change is added. A saddle whose first forces reach 0.15 eV/Å (rms) is also tested by a step off it, if any step is left.", "The remaining notes are on the crystal's structure and ground state.", "The gap in r²SCAN is typically 20 to 30% too narrow, by our tests."], "caution": "Some of these results are doubtful; see the notes after them.", "structure": {"cell": {"a": 6.318, "b": 6.37, "c": 6.552, "alpha": 99.88, "beta": 98.48, "gamma": 99.61}, "sites": [["Y", "2i", 0.3027, 0.1345, 0.6097], ["Y", "2i", 0.3871, 0.6996, 0.8659], ["Zr", "1a", 0, 0, 0], ["Zr", "2i", 0.1518, 0.6025, 0.3301], ["O", "2i", 0.0224, 0.6788, 0.8823], ["O", "2i", 0.0787, 0.9126, 0.3046], ["O", "2i", 0.1716, 0.4303, 0.5746], ["O", "2i", 0.3138, 0.0662, 0.9406], ["O", "2i", 0.4114, 0.8115, 0.5657], ["O", "2i", 0.4137, 0.5837, 0.1795]], "relaxed_in": "r²SCAN", "starting_structure": "a calculated one from the Materials Project"}, "values": {"barrier_eV": 2.8, "path_crosses_the_crystal": "along c", "hops_calculated_in_DFT": [{"between": "Y1 and Y2", "length_Å": 3.62, "saddle_above_the_lowest_form_eV": 2.57}, {"between": "Y1 and Y2", "length_Å": 4.11, "saddle_above_the_lowest_form_eV": 2.61}, {"between": "Y1 and Y2", "length_Å": 3.58, "saddle_above_the_lowest_form_eV": 2.8}, {"between": "Y1 and Y2", "length_Å": 3.55, "saddle_above_the_lowest_form_eV": 3.22}], "neighbours_of_the_moving_ion": {"at_the_limiting_saddle": "3 O at 2.05 to 2.24 Å", "nearest_other_atom_there": "O at 2.49 Å", "nearest_O_there_had_they_not_moved": "1.74 to 2.11 Å", "nearest_O_when_it_is_on_its_lattice_site": "7 at 2.22 to 2.44 Å"}, "by_the_learned_potential_alone": {"barrier_without_size_correction_eV": 2.76, "energies_along_the_limiting_hop_without_size_correction_eV": [0.0, 0.54, 2.03, 2.76, 2.56, 2.47, 1.85, 0.63, 0.27], "limiting_hop_bows_by_Å": 0.8}}, "ground_state": {"method": "r²SCAN", "program": "dft", "energy_above_hull_meV_per_atom": 0, "magnetic_order": "none"}, "notes_on_the_results": {"notes": ["As the potential relaxes it in this supercell, without DFT, the vacancy is lowest at Y1. It is 0.26 eV higher at Y2.", "The barrier isn't corrected for the strain between the defect and its periodic copies, which is often worth 0.1 eV. The potential's correction, from a cell of 304 atoms (16.0 Å), wasn't applied, since not every form and saddle could be followed into that cell. With the larger cell's energies, the potential's own barrier would go from 2.76 to 2.68 eV. No elastic band was run there, and its forms and saddles were only relaxed again, so one of them may have turned into another. By a sum over point charges, the charge's interaction with its copies makes the barrier too high by about 2.1 eV divided by the static permittivity, which wasn't calculated.", "On the potential's vacancy and saddle, r²SCAN found forces of 0.11 eV/Å (rms). Relaxing them in r²SCAN moved atoms by up to 0.08 Å. That took 1 step for the vacancy and 1 step for the saddle.", "Of 12 candidate hops, the potential has a finished band for 8. The search dropped 4 of the 12 beforehand, for lying over about 5 eV halfway or for sliding to another resting place. With no correction for the cell's size, it has the limiting hop's top at 2.76 eV. The lowest hops that this calculation left to the potential are one from Y1 to Y1, of 3.87 Å, with its top at 3.23 eV; one from Y1 to Y1, of 3.59 Å, at 3.78 eV; one from Y2 to Y2, of 3.69 Å, at 4.28 eV.", "By the potential alone, on structures that it relaxed and with its size corrections, joining hops into one network in the bc plane takes 0.23 eV more than its own easiest path.", "Joining hops into one network in all three directions takes 3.38 eV, by a calculation that rests partly on structures which only the potential relaxed.", "In the supercell the potential has 2.76 eV for the saddle that limits its own easiest path, and on the same structures, with no atom moved, a second potential, PET-OMat, has 2.55 eV."]}, "run_times": {"this_property": ["The learned potential PET-MAD, relaxations and nudged elastic bands for a vacancy's hops, then single points of the smaller cell in PET-OMat (75 atoms, at least 8 paths, minima and saddles relaxed again with 303 atoms): 16 min on 16 vCPUs (AMD EPYC).", "The learned potential PET-MAD, finite-difference Hessian to precondition DFT's steps, 5 runs (75 atoms): 80 s to 1.8 min each on 4 vCPUs (AMD EPYC), summing to 7.8 min.", "r²SCAN single point, 10 runs (75 atoms, 1 k-point, charged cell): 16 to 22 s each on 4 vCPUs (AMD EPYC), summing to 3.1 min.", "Together these used 5.1 vCPU-hours."]}}